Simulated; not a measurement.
{"formula": "YSc2NiCu2Al3", "space_group": "Amm2", "property": "electric field gradients and quadrupole couplings", "method": {"name": "r²SCAN", "program": "our DFT code", "known_error": "In our tests on 74 crystals, 83 quadrupole couplings of various elements lay typically 10% from the measured ones, and within 25% four times in five, though small ones can be far off."}, "notes": ["The gradients are for atoms at rest. Vzz is the tensor's principal value of largest size. A coupling is the size of eQVzz/h, for the isotope's tabulated quadrupole moment Q (Stone, IAEA, INDC(NDS)-0833, 2021). A site's number counts its element's sites in the structure's order.", "The gradient at Ni is less sure than the known error says. In our repeats of gradients over 0.3 × 10²¹ V/m² that passed our other checks, our DFT code's and VASP's sizes differed by over a quarter at 17 of 48 sites of Ni and 12 of 44 of Ir, against 4% of all others."], "caution": "Some of these results are doubtful; see the notes after them.", "structure": {"cell": {"a": 3.94, "b": 11.667, "c": 6.726}, "sites": [["Y", "2a", 0, 0, 0], ["Sc", "4d", 0, 0.2036, 0.3854], ["Ni", "2a", 0, 0, 0.576], ["Cu", "4e", 0.5, 0.1723, 0.0892], ["Al", "2b", 0.5, 0, 0.3539], ["Al", "4e", 0.5, 0.1193, 0.7013]], "relaxed_in": "r²SCAN", "starting_structure": "a calculated one from the Open Quantum Materials Database"}, "values": {"sites": {"Y": {"Vzz_1e21_V_per_m2": 1.03, "asymmetry": 0.21}, "Sc": {"Vzz_1e21_V_per_m2": -0.96, "asymmetry": 0.87, "isotope": "45Sc", "quadrupole_coupling_size_MHz": 5.12, "highest_NQR_line_MHz": 1.01}, "Ni": {"Vzz_1e21_V_per_m2": -2.24, "asymmetry": 0.32, "isotope": "61Ni", "quadrupole_coupling_size_MHz": 8.78, "highest_NQR_line_MHz": 4.46}, "Cu": {"Vzz_1e21_V_per_m2": 2.3, "asymmetry": 0.16, "Vzz_axis": "along a", "isotope": "63Cu", "quadrupole_coupling_size_MHz": 12.3, "highest_NQR_line_MHz": 6.15}, "Al1": {"Vzz_1e21_V_per_m2": -1.34, "asymmetry": 0.5, "isotope": "27Al", "quadrupole_coupling_size_MHz": 4.75, "highest_NQR_line_MHz": 1.36}, "Al2": {"Vzz_1e21_V_per_m2": -0.67, "asymmetry": 0.63, "isotope": "27Al", "quadrupole_coupling_size_MHz": 2.37, "highest_NQR_line_MHz": 0.667}}}, "ground_state": {"method": "r²SCAN", "program": "our DFT code", "energy_above_hull_meV_per_atom": 18, "magnetic_order": "none"}, "notes_on_the_results": {"notes": ["By Löwdin's projections, Cu's d orbitals hold 9.68 electrons, and dxy + dx²−y² − (dxz + dyz)/2 − dz² is +0.01, with z along the axis of Vzz. These counts move charge from anions to cations, so they compare only between sites with like neighbours, and to about 0.03 electron. A positive imbalance makes Vzz more positive, but uneven p orbitals, which aren't counted, often outweigh it.", "At Y, Sc, Ni, Al1 and Al2, a coarser mesh of k-points may change the gradient by up to a quarter, or by 0.04 × 10²¹ V/m² where it is small.", "Where the asymmetry is near 1, Vzz's sign and axis say little."]}, "run_times": {"this_property": ["Our DFT code, r²SCAN single point with electric field gradients, 2 runs (9 atoms): 27 s (1,152 k-points) and 64 s (2,496 k-points) on 16 vCPUs (Intel Xeon).", "Our DFT code, r²SCAN single point (9 atoms, 540 k-points): 91 s on 4 vCPUs (Intel Xeon).", "Together these used 30 vCPU-minutes."]}}